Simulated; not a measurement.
{"formula": "YOF", "space_group": "P4/nmm", "property": "elastic stiffness", "method": {"name": "r²SCAN, from the stresses under strains of about 1% with the atoms relaxed, at 0 K", "program": "dft", "known_error": "In our tests of r²SCAN on semiconductors and insulators without moments, the bulk modulus was typically 6% from the measured one (167 crystals), and the shear modulus 4%, mostly too high (57)."}, "notes": ["The constants are the independent ones, in Voigt's notation, with x along a and y in the plane of a and b.", "The remaining notes are on the crystal's structure and ground state.", "A crystal with this formula and space group has been made, but this one began from another, predicted structure, and needn't have the same arrangement of atoms.", "The gap in r²SCAN is typically 20 to 30% too narrow, by our tests."], "values": {"bulk_modulus_GPa": null, "shear_modulus_GPa": null, "young_modulus_GPa": null, "poisson_ratio": null, "elastically_stable": false, "elastic_constants_GPa": {"C11": 167, "C12": 18.1, "C13": 83.0, "C33": 197, "C44": -32.4, "C66": 62.0}, "density_g_per_cm3": 5.01}, "measured": ["Measured on YOF (phase not stated): density 5.18 g/cm³.", "Measured on YOF (rhombohedral, R-3m): density 5.23 g/cm³ (powder, X-ray density, X-ray diffraction)."], "structure": {"origin_choice": 2, "cell": {"a": 3.866, "c": 5.495}, "sites": [["Y", "2c", 0.25, 0.25, 0.1971], ["O", "2a", 0.75, 0.25, 0], ["F", "2c", 0.25, 0.25, 0.5988]], "relaxed_in": "r²SCAN", "starting_structure": "a guess, made by putting other elements into a known structure and scaling its cell"}, "ground_state": {"method": "r²SCAN", "program": "dft", "energy_above_hull_meV_per_atom": 114, "magnetic_order": "none"}, "notes_on_the_results": {"notes": ["The crystal is mechanically unstable, and has no moduli: the strain ε₄ lowers its energy.", "The remaining notes are on the crystal's structure and ground state.", "The crystal lies 114 meV per atom above another structure of this formula, a measured one (COD 2106385) in space group R-3m."]}, "run_times": {"this_property": ["r²SCAN relaxation in a fixed cell for the elastic constants, 5 runs (6 atoms, 216 k-points): from 6 s (1 step) to 21 s (5 steps) on 4 vCPUs (AMD EPYC), summing to 79 s."]}}